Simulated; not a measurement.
{"formula": "NiO2", "space_group": "P-3m1", "property": "point defect", "of": {"defect": "V on Ni's site"}, "method": {"name": "r²SCAN+rVV10 supercell at one k-point, searched from several starting structures in PBEsol, corrected for its size, and set against HSE06's band edges", "program": "VASP 6.6.1, with our DFT code for the band edges and the permittivity, and pydefect 0.10.1 for the correction", "known_error": "Twenty-nine levels of Ti to Cu, nearly all in tetrahedral semiconductors, were 0.2 eV from measured ones on average, but both in gaps of over 3.5 eV were 0.8 too high; formation energies were 0.5 eV off for Schottky and Frenkel pairs, nearly all in halides, and a like calculation of neutral oxygen vacancies was 0.8 eV off."}, "notes": ["Charges from +1 to −3 were calculated, in a supercell of 72 atoms whose images lie 9.6 Å apart. There, at one mean-value k-point, away from Γ, VASP relaxed 22 defect structures with PBEsol, and then, with r²SCAN+rVV10, the best at each charge that the defect held. A relaxation stops, often at its first step in the second functional, once it is predicted to gain under 4 meV more in the first or 8 meV in the second, and that gain is counted. One that runs out of steps may have up to 50 meV left. The size correction (after Kumagai and Oba) uses a static permittivity of 4.5 to 17.9 by axis.", "Where V has a partly filled d or f shell, its levels are less sure, since r²SCAN misplaces such a shell.", "Only the nearest neighbours are listed, so longer bonds may be left out. The host's Ni may turn high-spin beside a defect, which wasn't sought, so lower states may have been missed. In such a compound of Ni, HSE06's gap may be too wide as well as too narrow, and the levels' depths err with it. The edges' error also passes into the formation energies of charged states, and of those with a shallow or localised carrier.", "The remaining notes are on the crystal's structure and ground state.", "The gap in r²SCAN+rVV10 is typically 20 to 30% too narrow, by our tests."], "caution": "Some of these results are doubtful; see the notes after them.", "values": {"host_band_gap_eV": 2.48, "stable_charges": [1, 0], "further_charges_may_be_stable": true, "transition_levels": [{"charges": "+1/0", "above_valence_band_eV": 1.61, "below_conduction_band_eV": 0.87}], "formation_energy_with_fermi_level_at_valence_band_top_eV": {"+1": 0.22, "0": 1.83}, "formation_energy_with_fermi_level_in_mid_gap_eV": 1.46, "growth_for_these_energies": {"chemical_potentials_from_elements_at_0_K_eV": {"V": -8.88, "Ni": -2.81}, "in_equilibrium_with": ["the phases into which the crystal would decompose, in its place", "solid Ni₂O₃ (structure by analogy)", "solid NiV₂O₆ from the Materials Project"]}, "unpaired_electrons": {"+1": 0, "0": 1}, "capture_of_a_carrier": {"charge_before": 0, "captures": "hole", "zero_phonon_line_eV": 1.61, "relaxation_energy_eV": 0.08, "mean_phonon_energy_meV": null, "huang_rhys_factor": null, "classical_barrier_to_nonradiative_capture_eV": null, "emission_peak_if_radiative_eV": 1.53, "emission_width_at_300_K_eV": 0.15}}, "structure": {"cell": {"a": 2.772, "c": 4.335}, "sites": [["Ni", "1a", 0, 0, 0], ["O", "2d", "1/3", "2/3", 0.2168]], "relaxed_in": "r²SCAN+rVV10", "starting_structure": "a calculated one from the Materials Project"}, "ground_state": {"method": "r²SCAN+rVV10", "program": "our DFT code", "energy_above_hull_meV_per_atom": 19, "magnetic_order": "none"}, "notes_on_the_results": {"notes": ["Aligned by the mean electrostatic potential, HSE06's valence-band top lies 0.80 eV below r²SCAN+rVV10's, and its conduction-band bottom 0.49 eV above r²SCAN+rVV10's, whose gap is 1.19 eV with the supercell's settings. Unless it is said below, a deep level stays put while those edges move, so its depth changes by that edge's shift.", "It isn't clear whether one of its orbitals shifts with a band edge from r²SCAN to HSE06, which leaves its acceptor level (between 2.14 and 2.48 eV above the valence-band top) unsettled.", "At a charge of +1, it has 6 O at 1.86 to 1.90 Å, where Ni had 6 O at 1.86 Å. At a charge of 0, with one unpaired electron and 47% of the atoms' spin on one V and one Ni, it has 6 O at 1.87 to 1.92 Å, where Ni had 6 O at 1.86 Å.", "By these energies the crystal can't form from O₂ at 1000 K and 1 bar (−1.10 eV for O), so, of the growths that its competing phases allow, the one that needs the least of that gas is taken, whether or not it is the best. These energies put the crystal 8 meV per atom above its competing phases of other formulas, which is within the functional's error, so it is taken as level with them, which narrows the chemical potentials' range or fixes them.", "At a charge of 0 the defect can capture a hole from the valence-band top, which frees 1.61 eV. The atoms then move, by 0.3 amu^½ Å in mass-weighted distance, and give 0.08 eV to phonons, so the emission peaks at 1.53 eV. Of that relaxation, 0.05 eV is the correction for the cell's size, mostly for the ions' polarisation beyond it. The motion and its forces are only those within the cell. They relax too little within the cell for the phonons' energy to be told from noise, but by a classical estimate the band is 0.15 eV wide at half its height at 300 K. As it came, that energy is 65 meV, for a Huang–Rhys factor of 1.2, which is only for information. The two states' parabolas cross 7.3 eV up, which is the classical barrier to capture without light. Any error in HSE06's gap passes into these energies. This isn't the light of a transition within V's own d or f shells, which wasn't calculated. With so little relaxation the barrier can't be told from noise either. In our tests in GaN, this method's emission peaks were 0.15 to 0.9 eV too low.", "These numbers aren't settled, and are only for information. With the Fermi level at the valence-band top, the formation energy came out at 4.47 eV at a charge of −1 and 7.69 eV at −2."]}, "run_times": {"this_property": ["Our DFT code, r²SCAN single point, 2 runs (3 atoms): 4 s (384 k-points) and 4 s (1,521 k-points) on 4 vCPUs (AMD EPYC).", "Our DFT code, r²SCAN single point with band energies, 3 runs (3 atoms): from 4 s (384 k-points, bands at 256 k-points) to 4 s (756 k-points, bands at 4 k-points) on 4 vCPUs (AMD EPYC), summing to 12 s.", "Our DFT code, HSE06 single point with band energies (3 atoms, 600 k-points, bands at 5 k-points): 29 s on 16 vCPUs (AMD EPYC).", "Our DFT code, r²SCAN DFPT Γ-point phonons, permittivity and Born charges with their ground state (3 atoms, 847 k-points, further k-points of its own for the field's response): 17 s on 4 vCPUs (AMD EPYC).", "pydefect, finite-size charge corrections, 25 runs: 2 to 3 s each on 4 vCPUs, summing to 59 s.", "Its runs, timed or not, include those on the perfect crystal, and any on an element, but not those behind its hull of competing phases."]}}